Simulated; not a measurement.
{"formula": "Y6CoCu5", "space_group": "Immm", "property": "orbital make-up of the electronic states", "method": {"name": "r²SCAN, with Löwdin's projections of the states", "program": "our DFT code", "known_error": "In our tests on 61 crystals, our DFT code and VASP agreed within 0.05 eV on a centre and 1 point on a share nine times in ten, but another choice of orbitals often changes a share by 10 to 60% of itself, and typically moves a centre by 0.1 eV, or by 0.3 for an early metal's d and 0.7 for a metal's p."}, "notes": ["Our DFT code projects the states on free atoms' orbitals, made orthogonal by Löwdin's method, and our own script averages over energy, so counts and shares are approximate.", "A shell's centre is the mean energy of the middle 80% of its filled states, over all its element's atoms, and its marks are the means around their 10% and 90% points. Its count includes its share of the bonds, so a formally empty shell has one too.", "Energies are from the Fermi level, and states are counted down to −12 eV, or −17 for Y 4d. A shell may have gaps between its marks, so its centre is a mean and needn't be a level. Weight in a distant band can pull a mark far out, and the centre too.", "Densities of states are of both spins, and are converged to about 5%, except beside narrow peaks and in dips. Those at the Fermi level are averaged over about 0.1 eV, so beside a steep edge they take in its tail.", "The rest of the states lies in shells that aren't named, such as most elements' outer s, or in no orbital, as between the atoms. Most metals' empty p shells aren't projected on, so their neighbours' counts and shares take in part of that weight.", "The d shell of Y is wide enough to take in part of the neighbours' states, so its weight in the filled states and at the Fermi level can be too high.", "The remaining notes are on the crystal's structure and ground state.", "r²SCAN puts the magnetic metals Cr, Fe and Co too low in energy beside many of their compounds, so one that has been made can seem unstable, most of all where that element is among its competing phases.", "r²SCAN can give a metal moments that are too large, or that the real one lacks, and can choose the wrong order."], "values": {"filled_shells": {"Y 4d": {"electrons_per_atom": 2.3, "centre_eV": -1.93, "lower_mark_eV": -3.9, "upper_mark_eV": -0.3}, "Co 3d": {"electrons_per_atom": 7.8, "centre_eV": -1.92, "lower_mark_eV": -3.1, "upper_mark_eV": -1.0}, "Cu 3d": {"electrons_per_atom": 9.7, "centre_eV": -3.15, "lower_mark_eV": -3.5, "upper_mark_eV": -2.7}}, "states_at_the_fermi_level_per_eV_per_atom": 0.58, "mean_states_per_eV_per_atom_in_ranges_from_the_fermi_level": {"−1.5 to 0 eV": 0.74, "−0.3 to 0 eV": 0.66, "0 to 0.3 eV": 0.63, "0 to 1.5 eV": 0.69}, "shares_at_the_fermi_level_percent": {"Y 4d": 61, "Cu 3d": 8, "Co 3d": 6, "the rest": 26}, "states_at_the_fermi_level_per_eV_per_atom_of_its_element": {"Y 4d": 0.71, "Co 3d": 0.4, "Cu 3d": 0.11}}, "structure": {"cell": {"a": 4.897, "b": 6.887, "c": 14.674}, "sites": [["Y", "4g", 0, 0.2465, 0], ["Y", "8l", 0, 0.2521, 0.3344], ["Co", "2b", 0, 0.5, 0.5], ["Cu", "2c", 0.5, 0.5, 0], ["Cu", "4i", 0, 0, 0.1639], ["Cu", "4j", 0.5, 0, 0.3342]], "relaxed_in": "r²SCAN", "starting_structure": "a calculated one from the Alexandria database"}, "ground_state": {"method": "r²SCAN", "program": "our DFT code", "energy_above_hull_meV_per_atom": 29, "magnetic_order": "antiferromagnetic"}, "notes_on_the_results": {"notes": ["Within 1.5 eV of the Fermi level the density of states, per eV and atom and averaged over about 0.1 eV, is highest (1.39) at +0.85 eV. It stays above half of that from +0.53 to +1.08 eV. Within 1.5 eV of the Fermi level it is lowest (0.12) at +1.35 eV."]}, "run_times": {"this_property": ["Our DFT code, r²SCAN single point with density of states (24 atoms, 105 k-points, 700-point k-mesh for the density of states, spin-polarised): 3.1 min on 16 vCPUs (AMD EPYC)."]}}